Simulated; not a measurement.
{"formula": "Fr6Co2O5", "space_group": "Cm", "property": "orbital make-up of the electronic states", "method": {"name": "r²SCAN+U+rVV10 (U = 2.3 eV on Co), with Löwdin's projections of the states", "program": "our DFT code", "known_error": "In our tests on eleven compounds of Cr to Ni, VASP's U, which acts on other orbitals than our DFT code's, gave the d states 1 to 9 points more of the valence edge, in one made the lowest empty state another band's, and moved the d states' centre up by up to 0.4 eV and the anion's p down by up to 0.6 in the five where those were compared, while another choice of orbitals often changes a share by 10 to 60% of itself."}, "notes": ["Our DFT code projects the states on free atoms' orbitals, made orthogonal by Löwdin's method, and our own script averages over energy, so counts and shares are approximate.", "A shell's centre is the mean energy of the middle 80% of its filled states, over all its element's atoms, and its marks are the means around their 10% and 90% points. Its count includes its share of the bonds, so a formally empty shell has one too.", "What a shell has below the lowest energy that is counted, as in the 2s bands of N, O and F, is left out, so its count can be short.", "Energies are from the valence-band top, and states are counted down to −12 eV. A shell may have gaps between its marks, so its centre is a mean and needn't be a level. Weight in a distant band can pull a mark far out, and the centre too.", "The U lowers the filled states of the shell that it acts on and raises the empty ones, so these figures depend on its size.", "The shares of the highest filled and the lowest empty state are means over any states that are degenerate with them. Those within 0.3 eV can differ, since a flatter band nearby can outweigh that state.", "The values leave out spin–orbit coupling.", "The remaining notes are on the crystal's structure and ground state.", "Nearly all the compounds of Fr from which the hull is built are copies of like elements' compounds, so a missing competing phase is likelier than usual.", "In our tests on oxides, the gap in r²SCAN with a U missed measured ones by 0.5 eV on average, and was about as often too wide as too narrow.", "r²SCAN+U+rVV10 can choose the wrong magnetic order, or give one to a crystal that really has none."], "caution": "Some of these results are doubtful; see the notes after them.", "structure": {"cell": {"a": 7.507, "b": 12.489, "c": 7.414, "beta": 96.58}, "sites": [["Fr", "2a", 0, 0, 0], ["Fr", "2a", 0.2885, 0, 0.5987], ["Fr", "4b", 0.1394, 0.2877, 0.8055], ["Fr", "4b", 0.1377, 0.2623, 0.3064], ["Co", "2a", 0.4397, 0, 0.1207], ["Co", "2a", 0.8337, 0, 0.5011], ["O", "2a", 0.6149, 0, 0.3343], ["O", "4b", 0.3503, 0.1292, 0.0343], ["O", "4b", 0.4303, 0.3703, 0.5759]], "relaxed_in": "r²SCAN+U+rVV10 (U = 2.3 eV on Co)", "starting_structure": "a guess, made by putting other elements into another crystal's structure, with its cell estimated from like compounds, by learned potentials and a fit to DFT's volumes"}, "values": {"filled_shells": {"Co 3d": {"electrons_per_atom": 7.2, "centre_eV": -3.06, "lower_mark_eV": -5.2, "upper_mark_eV": -0.4}, "O 2p": {"electrons_per_atom": 5.3, "centre_eV": -2.19, "lower_mark_eV": -4.5, "upper_mark_eV": -0.7}}, "shares_within_0.3_eV_of_the_valence_band_top_percent": {"Co 3d": 52, "O 2p": 44, "the rest": 4}, "shares_within_0.3_eV_of_the_conduction_band_bottom_percent": {"Co 3d": 9, "O 2p": 4, "the rest": 88}, "shares_of_the_highest_filled_state_percent": {"Co 3d": 51, "O 2p": 46, "the rest": 3}, "shares_of_the_lowest_empty_state_percent": {"Co 3d": 9, "O 2p": 2, "the rest": 89}}, "ground_state": {"method": "r²SCAN+U+rVV10", "program": "our DFT code", "energy_above_hull_meV_per_atom": 9, "magnetic_order": "antiferromagnetic"}, "notes_on_the_results": {"notes": ["The rest of the states lies in shells that aren't named, such as most elements' outer s, or in no orbital, as between the atoms. At the conduction-band bottom it is so large that the named shells are a poor description. Most metals' empty p shells aren't projected on, so their neighbours' counts and shares take in part of that weight.", "The remaining notes are on the crystal's structure and ground state.", "The electrons with a U may settle in several states, and this is the lowest that a search found in this cell."]}, "run_times": {"this_property": ["Our DFT code, r²SCAN+U+rVV10 single point with density of states (26 atoms, 48 k-points, 320-point k-mesh for the density of states, spin-polarised): 11 min on 16 vCPUs (Intel Xeon)."]}}